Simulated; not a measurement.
{"property": "capture of carriers at a defect's level", "host": "Hf₀.₅Zr₀.₅O₂ in hafnia's polar orthorhombic form, with Hf and Zr in alternate (001) planes", "formula": "HfZrO4", "space_group": "Pc", "defect": "Sr on a site of Hf next to Ti on a site of Hf", "symbol": "Sr_Hf–Ti_Hf", "level": "(-1/-2)", "series": ["Capture at the levels of Sr_Hf–Ti_Hf in Hf₀.₅Zr₀.₅O₂ in hafnia's polar orthorhombic form, with Hf and Zr in alternate (001) planes", "Capture at the (-1/-2) level of Sr_Hf in Hf₀.₅Zr₀.₅O₂ in hafnia's polar orthorhombic form, with Hf and Zr in alternate (001) planes, alone and with a neighbouring defect", "Capture at the (-1/-2) level of Ti_Hf in Hf₀.₅Zr₀.₅O₂ in hafnia's polar orthorhombic form, with Hf and Zr in alternate (001) planes, alone and with a neighbouring defect"], "method": "Every value is calculated by DFT, and not measured, in our plane-wave PAW DFT code. Each is under its method's name: the screened hybrid HSE06; DD-r²SCAN, which is r²SCAN with a share of 1/ε∞ = 0.205 of unscreened exact exchange; the middle-range hybrid HISS; or plain r²SCAN, whose gap is too narrow. The cell has 144 sites, on r²SCAN's lattice, with one mean-value k-point and smooth cutoffs centred on 510 eV (HSE06 and HISS) and 540 eV (DD-r²SCAN and r²SCAN). Each charge's start came from a search of many sites, shapes and spins in r²SCAN and HSE06, on an earlier build. HSE06 relaxed those starts. To find two states that a downhill path joins, one charge's structure is then given the other charge and relaxed. Each method relaxed both states at those spins, and followed each along the line through the minima, with closed shells kept unpolarised. Lower electronic states were searched for at both minima's structures, and not at the other points. The points take a looser SCF tolerance than the default, which moved a test's energy by under 0.2 meV. Where the carrier leaves its orbital on the defect, the difference of the two curves is extended as a straight line. Levels have Kumagai and Oba's correction (Phys. Rev. B 89, 195205), and count from that method's own band edges. The ions beyond the cell are added, as a second vibration that a point charge displaces, to the relaxation energies, Huang–Rhys factors, light, barriers and cross-sections. Cross-sections follow Alkauskas, Yan and Van de Walle (Phys. Rev. B 90, 075202), on each method's anharmonic curves. All take HSE06's electron–phonon coupling with the bands within 26 meV of the edge, uncorrected for the cell's charge, and a point charge's Sommerfeld factor at HSE06's harmonic mean mass. That analysis is by our own code. There is no spin–orbit coupling, dispersion term, vibrational entropy or narrowing of the gap by vibrations.", "lab_check": {"result": "This kind missed most of the marks that were set before it was compared with measurements. Only its levels passed. The figures are HSE06's, mostly for Si, Ge and GaN, and no gate oxide or silicon nitride was checked.", "levels": "Passed in HSE06 and DD-r²SCAN, and missed in the other two. 55 of 57 were found, and missed by 0.13 eV on average (10% of the gap), and by up to 0.67. DD-r²SCAN's missed by 0.13, HISS's by 0.18 and r²SCAN's by 0.28. Differences within a host missed by 0.14 eV, which is 90% of their mean size, though those over 0.2 eV had the right sign in 93% of pairs. The only three in oxides (Ga₂O₃ and ZnO) were all about 0.4 eV too shallow (34 to 71% of their depth). HSE06's gaps of GaN and AlN are 8% too narrow, and the other hybrids' 5 to 16% too wide. Oxides' gaps may be further off.", "relaxation_energies": "Missed. 20 were too large by 0.17 eV on average (53% of the measured mean), as an offset and not a factor, and the other hybrids' were larger still. In GaN about 0.07 eV of that comes from how the measured ones are defined. Changes within a host were good to 28%, and those over 0.1 eV had the right sign in 96% of pairs. Ten phonon energies were 37% too low, largely as they leave out the ions beyond the cell.", "light": "Missed. All 16 energies were too low, by 0.45 eV on average (17%; DD-r²SCAN's missed by 12% and HISS's by 11%) and by up to 1.3 in ZnO, though changes over 0.2 eV within a host all had the right sign. Ten widths in GaN were within 11% on average, but their order was unreliable.", "cross_sections": "Missed badly. 30 of 44 got a value. The 16 that release under three times their relaxation energy were off by a median factor of 10, and by up to 10⁵. The other 14 were off by a median factor of about 6,000, and by up to 10¹⁰ or more, nearly all too low, as were all 7 at attractive centres.", "barriers": "Missed. The cross-sections' own had a value for only 11, which missed by 0.02 eV on average, or as much as their size. Of the 16 classical barriers on the curves, 8 were under 0.1 eV, and the rest were 0.12 to 2.3 eV. So a high barrier or a small cross-section here doesn't show that the real capture is slow."}, "known_error": "A random sample, of 69 levels of 25 defects, was repeated in HSE06 in a cell about twice as large, at one k-point. In gaps over 2 eV the levels moved by 0.3% of the gap on average, the relaxation energies by 1.5% of their mean and the barriers by 5% of theirs. In narrower gaps those were 1.3%, 7% and 27%, the last mostly in a few cases. Cross-sections typically moved under twofold, but at worst by over 10⁵ (in Ge). By the later, fuller set of those repeats, about one in nine distances between the minima, and one in seven Huang–Rhys factors, moved by 10% or more. Searching 26 crossings in all coordinates changed their barriers by about 20% of their mean, and lowered 5 by over 0.1 eV. In a small cell, VASP's HSE06 repeated 172 sums of the two relaxation energies to 0.3% of their mean in the wider gaps, and to 0.5% in the narrower. In one more it ended in another electronic state, and was 55% higher. A barrier that rests on an extended curve is rough. Searching 61 defects again, with three times the random moves, found a lower state at 7 of their 183 stable charges (4%).", "definitions": "Q is the mass-weighted distance along the straight line from the higher charge's minimum (x = 0) to the lower's (x = 1). A charge's relaxation energy is its energy at the other's structure above its own minimum. Its phonon energy is from the cell's curvature along Q about that minimum, and its Huang–Rhys factor counts the phonons in its relaxation. A barrier on the curves is the least classical energy at which the two states meet, with the carrier at its band's edge. Tunnelling or a crossing off the line can make a real activation energy far lower, and a repulsive centre's field adds to it. Marcus's is (released − λ)²/4λ, for the mean relaxation energy λ, where the two are within twofold. A capture is inverted if it releases more than the final charge's relaxation energy. Light's energies are vertical ones, between the level and that band's edge. They're given where they lie in the gap and both charges keep the carrier on the defect, and don't show that it glows. A width is at half height, for a Gaussian. It takes one vibration along the line for all those in the cell, and so is narrower than they would give wherever soft and stiff ones both take part. A cross-section is for direct capture by many phonons alone, into one final structure, and is the coefficient over √(3kT/m), with the density-of-states mass. It leaves out capture through excited or hydrogen-like states, other vibrations, Auger capture and light, so a real one can be far larger. The carrier is taken to be in its band, though many oxides trap holes by themselves. A host's atom between the sites, with an empty site beside it, has sometimes just swung aside by about 1 Å, with its bonds whole. A small v is a vacancy.", "notes_with_values_in_HSE06_unless_they_name_another_method": ["In this host HSE06 traps a hole with no defect, about 0.35 eV from its band's edge. So a defect binds one only by as much as its level is deeper than that.", "Some of these results are doubtful; see the notes after them."], "band_gap_eV": {"HSE06": 5.62, "DD-r²SCAN": 6.33, "HISS": 6.49, "r²SCAN": 4.47}, "level_above_valence_band_eV": {"HSE06": 1.07, "DD-r²SCAN": 1.44, "HISS": 1.54, "r²SCAN": 0.41}, "distance_between_the_minima_u½Å": {"HSE06": 3.34, "DD-r²SCAN": 3.34, "HISS": 3.36, "r²SCAN": 3.11}, "longest_move_of_an_atom_Å": {"HSE06": 0.29, "DD-r²SCAN": 0.3, "HISS": 0.3, "r²SCAN": 0.27}, "part_of_each_relaxation_energy_from_ions_beyond_the_cell_eV": 0.29, "states": [{"charge": -1, "net_spin_μB": 1, "structure_in_HSE06": "One Ti lies on a 7-fold site of Hf, with 6 O at 1.77 to 2.22 Å. One Sr lies on a 7-fold site of Hf, with 8 O at 2.32 to 3.01 Å. Those two atoms are 3.75 Å apart.", "relaxation_is_a_rough_one_from_an_extended_curve_in": "HSE06, DD-r²SCAN and r²SCAN", "relaxation_energy_eV": {"HSE06": 1.27, "DD-r²SCAN": 1.37, "HISS": 1.48, "r²SCAN": 0.97}, "phonon_energy_meV": {"HSE06": 30, "DD-r²SCAN": 31, "HISS": 32, "r²SCAN": 27}, "Huang_Rhys_factor": {"HSE06": 36.0, "DD-r²SCAN": 38.0, "HISS": 40.0, "r²SCAN": 29.0}}, {"charge": -2, "net_spin_μB": 0, "structure_in_HSE06": "One Ti lies on a 7-fold site of Hf, with 7 O at 1.76 to 2.67 Å. One Sr lies on a 7-fold site of Hf, with 8 O at 2.25 to 3.03 Å. Those two atoms are 3.75 Å apart.", "relaxation_energy_eV": {"HSE06": 1.67, "DD-r²SCAN": 1.71, "HISS": 1.8, "r²SCAN": 1.41}, "phonon_energy_meV": {"HSE06": 31, "DD-r²SCAN": 32, "HISS": 33, "r²SCAN": 30}, "Huang_Rhys_factor": {"HSE06": 48.0, "DD-r²SCAN": 48.0, "HISS": 50.0, "r²SCAN": 40.0}}], "electron_capture": {"reaction": "Sr_Hf–Ti_Hf(-1) + e⁻ → Sr_Hf–Ti_Hf(-2)", "centre": "repulsive", "energy_released_eV": {"HSE06": 4.55, "DD-r²SCAN": 4.89, "HISS": 4.96, "r²SCAN": 4.05}, "barrier_rests_on_an_extended_curve_in": "r²SCAN", "Marcus's_barrier_eV": {"HSE06": 1.61, "DD-r²SCAN": 1.82, "HISS": 1.68, "r²SCAN": 1.72}, "emitted_light_eV": {"HSE06": 2.88, "DD-r²SCAN": 3.18, "HISS": 3.16, "r²SCAN": 2.64}, "its_width_at_0_K_eV": {"HSE06": 0.64, "DD-r²SCAN": 0.64, "HISS": 0.66, "r²SCAN": 0.61}, "absorbed_light_that_frees_the_carrier_eV": {"HISS": 6.44}, "direct_multiphonon_cross_section_at_300_K_cm²": {"HSE06": "under 1e-24", "DD-r²SCAN": "under 1e-24", "HISS": "under 1e-24", "r²SCAN": "under 1e-24"}, "in_HSE06": {"coupling_eV_per_u½Å": 0.027, "coupling_taken_at": "Sr_Hf–Ti_Hf(-1)", "Sommerfeld_factor_at_300_K": 0.015}}, "hole_capture": {"reaction": "Sr_Hf–Ti_Hf(-2) + h⁺ → Sr_Hf–Ti_Hf(-1)", "centre": "attractive", "energy_released_eV": {"HSE06": 1.07, "DD-r²SCAN": 1.44, "HISS": 1.54, "r²SCAN": 0.41}, "barrier_rests_on_an_extended_curve_in": "HSE06, DD-r²SCAN, HISS and r²SCAN", "barrier_on_the_curves_eV": {"HSE06": 0.01, "DD-r²SCAN": 0.0, "HISS": 0.0, "r²SCAN": 0.09}, "Marcus's_barrier_eV": {"HSE06": 0.03, "DD-r²SCAN": 0.0, "HISS": 0.0, "r²SCAN": 0.13}, "emitted_light_eV": {"HISS": 0.06}, "absorbed_light_that_frees_the_carrier_eV": {"HSE06": 2.74, "DD-r²SCAN": 3.16, "HISS": 3.34, "r²SCAN": 1.83}, "doubts_on_the_cross_section": "A value over 1.7e-14 cm² passes what s-wave scattering allows at 300 K, so it only shows that the capture is very fast.", "direct_multiphonon_cross_section_at_300_K_cm²": {"HSE06": 7.2e-14, "DD-r²SCAN": 1e-13, "HISS": 1.1e-13, "r²SCAN": 3.7e-15}, "its_range_among_the_hybrids_in_decades": 0.2, "in_HSE06": {"coupling_eV_per_u½Å": 0.013, "coupling_taken_at": "Sr_Hf–Ti_Hf(-1)", "Sommerfeld_factor_at_300_K": 18.0, "coefficient_at_300_K_cm³_per_s": 5.3e-07, "cross_section_cm²": {"150 K": 1.6e-13, "450 K": 4.4e-14}, "its_activation_energy_near_300_K_eV": -0.03}}, "agreement_between_methods": {"the_level_lies": {"in the gap's lower half": "HSE06, DD-r²SCAN, HISS and r²SCAN"}, "the_lower_barrier_on_the_curves_is": {"the hole's": "HSE06, DD-r²SCAN, HISS and r²SCAN"}, "the_electron's_capture_is": {"inverted": "HSE06, DD-r²SCAN, HISS and r²SCAN"}, "the_hole's_capture_is": {"not inverted": "HSE06 and r²SCAN", "inverted": "DD-r²SCAN and HISS"}, "range_of_λ_among_the_hybrids_as_percent_of_its_mean": 11}, "atoms_in_HSE06": {"orbital_that_takes_the_carrier": "By Löwdin's projections at x = 0.5 and one k-point, which can make like atoms differ, it has 50% on O7 (mostly p) and 29% on O14 (mostly p), and 10% on the half of the atoms that is furthest from the defect.", "bonds_and_near_distances_that_change_most_Å_from_-1_to_-2": ["O7–O14 2.07 → 2.42", "Zr1–O13 2.191 → 2.327", "Zr1–O7 2.099 → 1.981", "O14–Zr2 2.146 → 2.040", "Hf1–O15 2.059 → 2.145", "O7–Hf1 2.092 → 2.017", "O7–Sr1 2.324 → 2.253"], "columns": "atom | place at x = 0, in Å from the defect's middle | move to x = 1, in Å | moments at x = 0 and 1, in μB | Bader charges likewise", "nearest_atoms": ["Ti1 | 1.43 -1.21 0.01 | -0.02 -0.01 0.00 | 0.00 0.00 | 2.40 2.40", "Sr1 | -1.43 1.21 -0.01 | 0.02 0.05 0.02 | 0.04 0.00 | 1.61 1.60", "O1 | 0.56 0.05 -0.87 | 0.00 0.01 0.01 | 0.00 0.00 | -1.23 -1.23", "O2 | 1.82 -0.31 1.67 | -0.01 0.00 0.00 | 0.00 0.00 | -1.32 -1.32", "O3 | 3.10 -0.36 -0.69 | -0.01 0.00 0.00 | 0.00 0.00 | -1.34 -1.34", "O4 | 2.25 -2.60 -1.26 | 0.00 -0.01 0.01 | 0.00 0.00 | -1.36 -1.37", "O5 | -0.04 -2.27 1.10 | -0.01 0.00 0.01 | 0.00 0.00 | -1.38 -1.38", "O6 | 2.56 -2.68 1.24 | 0.00 0.00 0.01 | 0.00 0.00 | -1.37 -1.37", "O7 | -2.32 -0.77 -0.84 | -0.09 0.25 -0.11 | 0.56 0.00 | -1.01 -1.36", "O8 | -2.88 2.48 1.31 | 0.00 0.01 0.02 | 0.00 0.00 | -1.37 -1.37", "O9 | -0.77 0.34 2.12 | 0.00 0.02 0.02 | 0.00 0.00 | -1.34 -1.34", "O10 | -0.15 2.79 -1.38 | 0.00 0.02 0.00 | 0.00 0.00 | -1.39 -1.40", "O11 | -0.05 2.78 1.31 | 0.02 0.03 0.03 | 0.01 0.00 | -1.37 -1.37", "O12 | -3.06 2.46 -1.39 | -0.01 0.03 0.01 | 0.00 0.00 | -1.38 -1.37", "Zr1 | -1.64 -1.38 -2.74 | -0.08 0.03 0.12 | 0.00 0.00 | 2.71 2.71", "O13 | -0.07 -2.33 -3.93 | 0.01 -0.02 0.02 | 0.00 0.00 | -1.39 -1.39", "O14 | -3.02 -2.68 -1.26 | 0.00 -0.16 -0.04 | 0.34 0.00 | -1.17 -1.38", "Zr2 | -4.35 -3.71 -2.59 | 0.01 0.00 -0.01 | 0.02 0.00 | 2.73 2.72", "O16 | -4.89 -4.68 -0.76 | -0.03 -0.04 0.00 | 0.01 0.00 | -1.38 -1.38"]}, "curves_in_HSE06": {"columns": "x | Q in u½Å | the cell's energy in eV above its own minimum, of Sr_Hf–Ti_Hf(-1) | of Sr_Hf–Ti_Hf(-2). Brackets mark a point that the curve leaves out, as one charge's electrons are changing their state there or before it, and a dash one that wasn't obtained.", "points": ["-1.00 | -3.36 | 1.407 | 5.751", "-0.67 | -2.25 | 0.613 | 4.016", "-0.35 | -1.17 | 0.159 | 2.578", "0.00 | 0.00 | 0.000 | 1.389", "0.25 | 0.84 | 0.074 | 0.769", "0.50 | 1.67 | 0.279 | 0.336", "0.75 | 2.51 | 0.577 | 0.083", "1.00 | 3.34 | (0.881) | 0.000", "1.32 | 4.43 | (1.046) | 0.135", "1.68 | 5.63 | – | 0.595", "2.05 | 6.87 | – | 1.397", "2.44 | 8.17 | – | 2.598"]}, "host_crystal": {"primitive_cell_Å": ["0.0000 5.0511 0.0000", "-0.0077 0.0000 5.0781", "5.2654 0.0000 -0.0080"], "supercell_matrix": [[-2, 1, -1], [1, -2, -1], [-1, -2, 1]], "nearest_image_Å": 12.5, "means_over_directions_in_r²SCAN": {"optical_permittivity": 4.88, "static_permittivity": 23.6, "mean_longitudinal_optical_phonon_meV": 83}, "masses_of_one_band_and_valley_in_HSE06": {"electron": {"density_of_states": 1.8, "harmonic_mean": 1.8}, "hole": {"density_of_states": 2.5, "harmonic_mean": 1.7}}}, "notes_on_the_results": {"notes_with_values_in_HSE06_unless_they_name_another_method": ["Sr_Hf–Ti_Hf(-1) is never the lowest charge (a negative U), by at least 0.32 eV: 0 and -2 are equal at 1.39 eV from the valence band's edge."]}, "run_times": ["HSE06 relaxation and search for lower electronic states in our DFT code, 3 runs (144 atoms): 30 to 37 s each on one H100.", "HSE06 in our DFT code: both charges' relaxations, the points of both curves, and the searches for lower electronic states (144 atoms): 206 s on one H100.", "HSE06 relaxation of the perfect supercell, and band edges in the primitive cell, in our DFT code (144 atoms): 24 s on one H200.", "HSE06 electron–phonon couplings with the band edges in our DFT code (144 atoms): 153 s on one H100.", "DD-r²SCAN in our DFT code: both charges' relaxations, the points of both curves, and the searches for lower electronic states (144 atoms): 256 s on one H100.", "DD-r²SCAN relaxation of the perfect supercell, and band edges in the primitive cell, in our DFT code (144 atoms): 24 s on one H200.", "HISS in our DFT code: both charges' relaxations, the points of both curves, and the searches for lower electronic states (144 atoms): 287 s on one H100.", "HISS relaxation of the perfect supercell, and band edges in the primitive cell, in our DFT code (144 atoms): 34 s on one H200.", "r²SCAN in our DFT code: both charges' relaxations, the points of both curves, and the searches for lower electronic states (144 atoms): 968 s on 32 vCPUs (Intel Xeon 6975P-C).", "r²SCAN relaxation of the perfect supercell, and band edges in the primitive cell, in our DFT code (144 atoms): 17 s on 32 vCPUs (AMD EPYC)."]}